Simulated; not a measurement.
{"formula": "Ce2Zr2O7", "space_group": "Fd-3m", "property": "a calculation that gave no result", "of": {"calculation": "the phonons' Boltzmann equation", "settings": {"functional": "r2SCAN+U", "temperature": 300, "grain": 100}}, "method": {"name": "the phonons' Boltzmann equation, for the crystal as relaxed in r²SCAN+U (U = 1 eV on Ce)", "program": "dft"}, "notes": ["The remaining notes are on the crystal's structure and ground state.", "In our tests on UO₂, CeO₂ and CeF₃, the gap in r²SCAN+U was about 1 to 3 eV too narrow (against the measured gaps in Chen and Kaltsoyannis, J. Phys. Chem. C 126, 11426, 2022; Lukens et al., Chemical Science, 2023; and Itoh et al., Journal of Luminescence, 2009).", "r²SCAN+U can choose the wrong magnetic order, or give one to a crystal that really has none."], "caution": "The crystal's structure or ground state is in some doubt; see the notes after the results.", "structure": {"origin_choice": 2, "cell": {"a": 10.756}, "sites": [["Ce", "16c", 0, 0, 0], ["Zr", "16d", 0.5, 0.5, 0.5], ["O", "8a", 0.125, 0.125, 0.125], ["O", "48f", 0.4171, 0.125, 0.125]], "relaxed_in": "r²SCAN+U (U = 1 eV on Ce)", "starting_structure": "a calculated one from the Materials Project"}, "ground_state": {"method": "r²SCAN+U", "program": "dft", "energy_above_hull_meV_per_atom": 0, "magnetic_order": "ferromagnetic", "kind_of_order_is_decided_in_this_method": false}, "notes_on_the_results": {"notes": ["It was stopped before it finished.", "The remaining notes are on the crystal's structure and ground state.", "The magnetic order is undecided, since the lowest states are too close to rank with confidence.", "An order of the f orbitals shifts atoms by up to 0.01 Å, which is averaged out in the structure that is given."]}, "run_times": {"this_calculation": ["Drawing of randomly displaced supercells: 1 s on 4 vCPUs (AMD EPYC).", "PBEsol+U single point, 4 runs (22 atoms, spin-polarised): from 17 s (16 k-points, light settings) to 3.1 min (3×3×3 k-mesh) on 4 vCPUs, summing to 4.2 min.", "PBEsol+U search for the lowest filling of the orbitals, 2 runs (22 atoms, 2×2×2 k-mesh, spin-polarised, light settings): 16 to 32 s each on 4 vCPUs.", "r²SCAN+U single point, with its SCF unconverged, 30 runs (spin-polarised): from 18 min (66 atoms, 18 k-points) to 74 min (110 atoms, 12 k-points) on 16 vCPUs, summing to 14 h.", "r²SCAN+U single point, 4 runs (66 atoms, 9 k-points, spin-polarised): 25 to 46 min each on 16 vCPUs (AMD EPYC), summing to 2.3 h.", "r²SCAN+U single point, 19 runs (spin-polarised): from 32 min (66 atoms, 12 k-points) to 4.6 h (110 atoms, 12 k-points) on 32 vCPUs, summing to 32 h.", "PBEsol+U relaxation, 2 runs (22 atoms, spin-polarised): 64 s (5×5×5 k-mesh, 2 steps) and 85 s (3×3×3 k-mesh, 8 steps) on 16 vCPUs (AMD EPYC).", "PBEsol+U single point with band energies, 2 runs (22 atoms, 5×5×5 k-mesh, spin-polarised): 23 s (bands at 3 k-points) and 34 s (bands at 53 k-points) on 16 vCPUs (AMD EPYC).", "PBEsol+U DFPT permittivity and Born charges with their ground state (22 atoms, 4×4×4 k-mesh, 4×4×4 k-mesh for the field's response in a reduced basis, spin-polarised): 4.5 min on 16 vCPUs (AMD EPYC).", "Together these used 1301 vCPU-hours."]}}